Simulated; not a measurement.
{"title": "Electromigration barriers: the Pd adatom on Pd2Si(11-21)", "crystal": {"formula": "Pd2Si", "structure": "Fe2P type", "space group": "P-62m (189)", "r²SCAN conventional cell's edges in Å, and its angles": [6.471, 6.471, 3.501, 90.0, 90.0, 120.0]}, "face": "A bare cut whose top atoms have shifted to the lowest form that was found within its own cell, 0.006 J/m² under the relaxed ideal cut in r²SCAN. The learned potentials PET-MAD and PET-OMat proposed such forms, and DFT relaxed their lowest few. There was no search for a wider reconstruction or for segregation. It has Pd and Si outermost. The face was chosen before that search, among relaxed ideal cuts. Of this plane's 4 cuts this was the lowest in r²SCAN, at the exact composition. Of the 5 densest lattice planes that were compared, this had the lowest r²SCAN surface energy, as the mean of a cut's two sides. Those cuts are all between whole layers. A face with only part of its top layer wasn't among them, and can be lower.", "method": "Plane-wave PAW DFT, in a periodic slab of 108 atoms, 8.0 Å thick, with its lowest layers held, about 15 Å of vacuum and a dipole correction, at the perfect crystal's lattice at 0 K, with no spin–orbit coupling or zero-point energy. The learned potential PET-MAD proposed the starting structures, and gives none of the values. Structures and vibrations are r²SCAN's, without spin, with 0.25 eV of Gaussian smearing and k-points about 0.20 Å⁻¹ apart. Energies are single points on an interpolated mesh that is twice as fine, extrapolated from 0.15 eV of smearing to none, each with a search for lower electronic and magnetic states at 0.41 Å⁻¹. PBEsol and RPBE take those structures, scaled to their own volumes of the crystal. The smooth cutoff's middle is 390 eV in r²SCAN and 360 eV in the others. The vibrations of form 2, form 4 and form 3 were run separately, in 42 minutes on an H100, and aren't among its listed runs.", "lab_check": "This method missed its lab check. The main method differed from 11 measured barriers of a metal's own adatom, on faces of Al, Cu, Ir, Rh and W, by 22% on average (9 too high), and gave no value for 1 more. Our limit for passing is 20%. Vacancies, formation energies and compounds' faces are unchecked.", "our_tests": "In r²SCAN, on pure metals, larger slabs moved 47 defects' easiest barriers on average by 5% of their mean size (0.29 eV at most, and 8 by over 10%), their formation energies by 10% (0.22 eV, and 22), and 39 activation energies by 4% (0.28 eV, and 7). Denser k-points moved barriers and activation energies by under 1% on average, and δD's prefactor by up to twofold. Compounds' faces weren't tested so. A search can miss a lower form or route. ", "about": "As this defect travels it carries 1 Pd atom with it. A migration barrier is the highest saddle of the lowest route found on which the defect advances without end, over the lowest form that has the same atoms, which needn't lie on that route. How much it carries depends on its number too, so the activation energy adds its formation energy, with atoms taken from or given to the bulk. That is an effective energy at 300 °C, with the chemical potentials that the bulk's single defects set at the exact composition. δD is its number per area in equilibrium, with its vibrations' entropy, times its diffusion coefficient and an atom's volume, on a terrace with no steps or thermal expansion. Neither δD nor the activation energy is given where it forms for under 0.15 eV in this slab, since a face with so cheap a defect wouldn't stay in this form. Rates are from classical harmonic transition-state theory, with the forms in equilibrium with each other, and are poor for barriers under about 0.15 eV. All methods use r²SCAN's vibrations of all the free atoms, in which any mode under 0.3 THz counts as that, but for a saddle's unstable one. Diffusion is that of a walk on the listed hops. A hop with no prefactor of its own takes that of r²SCAN's limiting one, and a form with no vibrations of its own takes the entropy of r²SCAN's lowest. The walk's count of parallel paths can be threefold off. The temperatures stand for a working chip, an accelerated test and the hottest step in making its wiring, at zero pressure. The current's force isn't calculated here. Lengths are in Å, volumes in Å³, charges in e and moments in μB. Directions have three indices. Bader charges are rough, and are left out where the program found their basins unstable.", "search": {"about": "The potential tried the extra atom's hops, alone and in exchange with a neighbour. The defect could have at most two further misplaced atoms or empty sites, within about 5 Å, and no deeper than 1.6 Å. It sought no saddle over 7 eV. r²SCAN screened the likely hops by single points, and refined the lowest routes by climbing-image elastic bands.", "on the potential": {"forms": 20, "elastic bands": 349}, "in r²SCAN": {"single points": 38, "relaxations": 21, "elastic bands": 21}}, "supercell": [[4.9981, 14.5252, 0.0], [-8.5377, 7.2626, 0.0], [0.0, 0.0, 23.0]], "top layers of the clean face, in r²SCAN": {"Si": {"mean Bader charge": 0.71}, "Pd": {"mean Bader charge": -0.43}}, "forms, with energies over each method's lowest": [{"form": 1, "energy, eV": {"r²SCAN": 0.0, "PBEsol": 0.0, "RPBE": 0.0}, "in r²SCAN": {"parts": [{"part": "Pd adatom", "height over the top": 1.56, "straight beneath": "Pd, 9.1 down", "neighbours": {"Si": "1 at 2.38, 1 at 2.39", "Pd": "1 at 2.69, 1 at 2.77"}, "Bader charge": -0.31}], "structure": {"elements, in order": "Si12Pd30Si24Pd43", "positions": [[-2.7065, 14.1175, 6.5], [0.4862, 3.4548, 7.6882], [-5.2056, 8.2965, 7.6882], [-4.3726, 12.159, 8.8763], [4.6514, 14.1175, 6.5], [-0.6936, 10.7174, 7.6882], [2.1523, 8.2965, 7.6882], [2.9853, 12.159, 8.8763], [-1.5266, 6.8549, 6.5], [-1.8735, 17.98, 7.6882], [0.9724, 15.5591, 7.6882], [-3.1927, 4.8964, 8.8763], [-7.2982, 8.7197, 6.5698], [-5.4926, 10.8423, 7.0059], [-5.0461, 13.6566, 7.0592], [-2.7863, 11.7343, 7.0592], [0.7134, 6.0841, 7.4352], [-2.6467, 8.9424, 7.4352], [-2.7863, 14.0237, 8.9461], [-7.1587, 8.8837, 9.3822], [-6.7121, 11.6981, 9.4355], [-4.4524, 9.7758, 9.4355], [0.0597, 8.7197, 6.5698], [1.8653, 10.8423, 7.0059], [2.3118, 13.6566, 7.0592], [-3.9661, 18.9969, 7.0592], [-0.4664, 13.3467, 7.4352], [-3.8265, 16.205, 7.4352], [4.5716, 14.0237, 8.9461], [0.1992, 8.8837, 9.3822], [0.6458, 11.6981, 9.4355], [2.9055, 9.7758, 9.4355], [-1.1202, 15.9823, 6.5698], [0.6854, 18.1049, 7.0059], [-3.8662, 6.394, 7.0592], [-1.6064, 4.4717, 7.0592], [-6.6444, 6.0841, 7.4352], [-1.4668, 1.6798, 7.4352], [-1.6064, 6.7611, 8.9461], [-0.9807, 16.1463, 9.3822], [-0.5341, 18.9607, 9.4355], [1.7256, 17.0384, 9.4355], [-2.3321, 8.8111, 9.9413], [0.5144, 6.3408, 9.9932], [-6.1205, 10.1308, 11.2226], [-5.0859, 14.093, 12.3909], [-2.4637, 11.5295, 12.5905], [-7.5912, 8.1867, 13.8186], [-6.7911, 12.1273, 14.708], [-3.7252, 9.9752, 14.5778], [-3.5094, 16.0786, 9.9279], [-0.661, 13.6105, 9.9798], [1.227, 10.1285, 11.2518], [2.257, 14.0808, 12.437], [-3.6239, 18.8284, 12.5637], [-0.2141, 8.1849, 13.861], [0.5344, 12.1742, 14.5588], [-4.8336, 17.292, 14.432], [-1.1518, 1.5532, 9.9356], [-6.8363, 6.3464, 9.9683], [0.0554, 17.3859, 11.2483], [-3.911, 6.8291, 12.4413], [-1.2374, 4.3078, 12.5842], [-1.3813, 15.4792, 13.8646], [-5.6223, 4.9347, 14.5472], [-2.4773, 2.7489, 14.4392], [-2.1288, 11.3941, 9.8971], [-5.4577, 14.248, 9.8551], [-4.5447, 11.9821, 11.3238], [-2.5777, 13.916, 11.77], [0.1129, 2.2976, 11.8253], [-6.1551, 7.7364, 11.7867], [-3.8146, 9.3305, 12.0934], [1.1703, 4.9062, 12.1522], [-6.0186, 10.0502, 13.6066], [-2.5757, 7.8998, 14.1502], [-0.4256, 5.8658, 14.3135], [-5.3138, 7.2729, 14.3774], [-0.1037, 3.1046, 14.4814], [-3.3229, 18.6781, 9.9097], [1.9034, 14.2444, 9.8621], [2.7927, 11.985, 11.3721], [4.7493, 13.954, 11.7668], [-1.0629, 9.5315, 11.8396], [1.198, 7.7546, 11.8038], [-5.0157, 16.5826, 12.067], [-0.0637, 12.1433, 12.1153], [1.3758, 10.069, 13.7273], [2.9653, 12.355, 14.1917], [-3.7441, 15.1886, 14.1053], [-1.6218, 13.1603, 14.2859], [2.0746, 7.198, 14.3532], [-1.3228, 10.3908, 14.4611], [-0.9637, 4.1588, 9.9126], [-4.2604, 6.9779, 9.8661], [-3.3752, 4.7193, 11.3835], [-1.4053, 6.6689, 11.7973], [-2.2503, 16.8006, 11.8292], [0.0196, 15.0118, 11.8098], [2.3546, 16.5661, 12.0643], [-1.2265, 19.4077, 12.1073], [0.2179, 17.3529, 13.7119], [-3.1865, 5.098, 14.1977], [3.5976, 15.1517, 14.1388], [-2.8154, 20.408, 14.2703], [0.8778, 14.5118, 14.3833], [-2.4522, 17.665, 14.4573], [-5.3464, 10.8225, 16.0976], [-4.3373, 12.4102, 14.0665]]}}}, {"form": 2, "energy, eV": {"r²SCAN": 0.0, "PBEsol": 0.0, "RPBE": 0.0}, "in r²SCAN": {"parts": [{"part": "Pd adatom", "height over the top": 1.56, "straight beneath": "Pd, 9.1 down", "neighbours": {"Si": "2 at 2.38", "Pd": "1 at 2.69, 1 at 2.77"}}], "its vibrations' entropy over form 1's, in k": -0.2, "its share of these defects at 300 °C": 0.38}}, {"form": 3, "energy, eV": {"r²SCAN": 0.05, "PBEsol": 0.02, "RPBE": 0.06}, "in r²SCAN": {"parts": [{"part": "Pd adatom", "height over the top": 1.61, "straight beneath": "Pd, 9.1 down", "neighbours": {"Si": "1 at 2.26", "Pd": "2 at 2.68, 1 at 2.88"}}], "its vibrations' entropy over form 1's, in k": -0.9, "its share of these defects at 300 °C": 0.07}}, {"form": 4, "energy, eV": {"r²SCAN": 0.05, "PBEsol": 0.02, "RPBE": 0.06}, "in r²SCAN": {"parts": [{"part": "Pd adatom", "height over the top": 1.61, "straight beneath": "Pd, 9.1 down", "neighbours": {"Si": "1 at 2.26", "Pd": "2 at 2.68, 1 at 2.87"}}], "its vibrations' entropy over form 1's, in k": -1.0, "its share of these defects at 300 °C": 0.06}}, {"form": 5, "energy, eV": {"r²SCAN": 0.22, "PBEsol": 0.22, "RPBE": 0.22}, "in r²SCAN": {"parts": [{"part": "Pd adatom", "height over the top": 1.32, "straight beneath": "Si, 2.2 down", "neighbours": {"Si": "1 at 2.23", "Pd": "1 at 2.82, 1 at 2.87, 1 at 2.89, 1 at 2.99, 1 at 3.16"}}]}}, {"form": 6, "energy, eV": {"r²SCAN": 0.22, "PBEsol": 0.23, "RPBE": 0.23}, "in r²SCAN": {"parts": [{"part": "Pd adatom", "height over the top": 1.32, "straight beneath": "Si, 2.2 down", "neighbours": {"Si": "1 at 2.23", "Pd": "1 at 2.81, 1 at 2.88, 1 at 2.89, 1 at 2.98, 1 at 3.17"}}]}}, {"form": 7, "energy, eV": {"r²SCAN": 0.25, "PBEsol": 0.28, "RPBE": 0.24}, "in r²SCAN": {"parts": [{"part": "Pd adatom", "height over the top": 1.43, "straight beneath": "no atom", "neighbours": {"Si": "1 at 2.21", "Pd": "1 at 2.65, 1 at 2.81, 1 at 2.97"}}]}}, {"form": 8, "energy, eV": {"r²SCAN": 0.25, "PBEsol": 0.29, "RPBE": 0.25}, "in r²SCAN": {"parts": [{"part": "Pd adatom", "height over the top": 1.43, "straight beneath": "no atom", "neighbours": {"Si": "1 at 2.21", "Pd": "1 at 2.65, 1 at 2.81, 1 at 2.97"}}], "other atoms far off any site, with that distance": [["Pd", 0.66]]}}, {"form": 9, "energy, eV": {"r²SCAN": 0.44, "PBEsol": 0.45, "RPBE": 0.34}, "in r²SCAN": {"parts": [{"part": "Pd adatom", "height over the top": 1.94, "straight beneath": "no atom", "neighbours": {"Si": "1 at 2.23", "Pd": "1 at 2.68, 1 at 2.74"}}]}}], "hops, with energies likewise": [{"hop": 1, "from form": 1, "to form": 2, "moves": ["Pd goes 0.47 Å", "Pd goes 0.47 Å", "Pd goes 0.46 Å", "Pd goes 0.46 Å", "Pd goes 0.45 Å"], "saddle, eV": {"r²SCAN": 0.09, "PBEsol": -0.01, "RPBE": 0.05}}, {"hop": 2, "from form": 2, "to form": 8, "moves": ["Pd goes 1.95 Å"], "saddle, eV": {"r²SCAN": 0.28, "PBEsol": 0.28, "RPBE": 0.27}}, {"hop": 3, "from form": 7, "to form": 1, "moves": ["Pd goes 1.94 Å"], "saddle, eV": {"r²SCAN": 0.28, "PBEsol": 0.28, "RPBE": 0.27}}, {"hop": 4, "from form": 5, "to form": 6, "moves": ["Si goes 0.45 Å", "Pd goes 0.44 Å", "Pd goes 0.44 Å", "Si goes 0.44 Å", "Pd goes 0.44 Å"], "saddle, eV": {"r²SCAN": 0.3, "PBEsol": 0.22, "RPBE": 0.27}}, {"hop": 5, "from form": 6, "to form": 2, "moves": ["Pd goes 3.39 Å"], "saddle, eV": {"r²SCAN": 0.44, "PBEsol": 0.39, "RPBE": 0.44}, "note": "To within 0.15 Å, its saddle is also that of hop 6, and they share its rate in the diffusion."}, {"hop": 6, "from form": 8, "to form": 6, "moves": ["Pd goes 2.88 Å"], "saddle, eV": {"r²SCAN": 0.44, "PBEsol": 0.39, "RPBE": 0.44}, "note": "To within 0.15 Å, its saddle is also that of hop 5, and they share its rate in the diffusion."}, {"hop": 7, "from form": 5, "to form": 1, "moves": ["Pd goes 3.37 Å"], "saddle, eV": {"r²SCAN": 0.44, "PBEsol": 0.39, "RPBE": 0.44}}, {"hop": 8, "from form": 9, "to form": 8, "moves": ["Pd goes 1.13 Å"], "saddle, eV": {"r²SCAN": 0.46, "PBEsol": 0.41, "RPBE": 0.33}}, {"hop": 9, "from form": 9, "to form": 5, "moves": ["Pd goes 3.53 Å"], "saddle, eV": {"r²SCAN": 0.74, "PBEsol": 0.66, "RPBE": 0.66}, "r²SCAN Vineyard prefactor from form 1, THz": 18.0, "note": "To within 0.15 Å, its saddle is also that of hop 10, and they share its rate in the diffusion."}, {"hop": 10, "from form": 8, "to form": 5, "moves": ["Pd goes 4.43 Å"], "saddle, eV": {"r²SCAN": 0.74, "PBEsol": 0.66, "RPBE": 0.66}, "r²SCAN Vineyard prefactor from form 1, THz": 18.0, "note": "To within 0.15 Å, its saddle is also that of hop 9, and they share its rate in the diffusion."}, {"hop": 11, "from form": 6, "to form": 7, "moves": ["Pd goes 4.43 Å"], "saddle, eV": {"r²SCAN": 0.74, "PBEsol": 0.67, "RPBE": 0.67}, "r²SCAN Vineyard prefactor from form 1, THz": 16.0}], "directions": {"along [11-2]": {"note": "In r²SCAN the lowest routes run no nearer than 50° to this direction, and count by their component. To go straight that way takes a higher hop.", "the hops in one period of r²SCAN's route, each in some orientation and sense": [9, 4, 6, 8], "limiting hop": {"r²SCAN": 9, "PBEsol": 9, "RPBE": 10}, "migration barrier, eV": {"r²SCAN": 0.74, "PBEsol": 0.66, "RPBE": 0.66, "spread": "0.08 eV, or 11% of their mean size"}, "form 1 isn't on this route, whose barrier from its own lowest form is, in eV": {"r²SCAN": 0.52, "PBEsol": 0.44, "RPBE": 0.44}, "activation energy, with its formation, eV": {"r²SCAN": 1.61, "PBEsol": 1.62, "RPBE": 1.3, "spread": "0.31 eV, or 21% of their mean size"}, "rates": {"r²SCAN unstable mode, i THz": 0.8, "r²SCAN Vineyard prefactor from form 1, in the fixed cell, THz": 18.0, "prefactor in a method with another limiting hop or lowest form, from r²SCAN's vibrations of those, as used, THz": {"RPBE": 18.0}, "log10 of the passages over one such saddle each way, per second, over the number of defects in the lowest form": {"100 °C": {"r²SCAN": 3.3, "PBEsol": 4.3, "RPBE": 4.3, "spread": 1.0}, "300 °C": {"r²SCAN": 6.8, "PBEsol": 7.5, "RPBE": 7.4, "spread": 0.7}, "400 °C": {"r²SCAN": 7.7, "PBEsol": 8.3, "RPBE": 8.3, "spread": 0.6}}}, "log10 of the defect's own diffusion coefficient at 300 °C, in cm²/s": {"r²SCAN": -7.9, "PBEsol": -7.3, "RPBE": -7.3}, "log10 of δD, in cm³/s": {"100 °C": {"r²SCAN": -30.2, "PBEsol": -30.8, "RPBE": -26.2, "spread": 4.6}, "300 °C": {"r²SCAN": -22.8, "PBEsol": -23.2, "RPBE": -20.1, "spread": 3.1}, "400 °C": {"r²SCAN": -20.7, "PBEsol": -21.1, "RPBE": -18.4, "spread": 2.7}}, "limiting saddle, in r²SCAN": {"moving atoms": [{"element": "Pd", "off the straight line": 0.25, "neighbours": {"Si": "1 at 2.41, 1 at 2.68", "Pd": "1 at 2.59, 1 at 2.64"}, "Bader charge": -0.19}], "structure": {"elements, in order": "Si12Pd30Si24Pd43", "positions": [[-2.7065, 14.1175, 6.5], [0.4862, 3.4548, 7.6882], [-5.2056, 8.2965, 7.6882], [-4.3726, 12.159, 8.8763], [4.6514, 14.1175, 6.5], [-0.6936, 10.7174, 7.6882], [2.1523, 8.2965, 7.6882], [2.9853, 12.159, 8.8763], [-1.5266, 6.8549, 6.5], [-1.8735, 17.98, 7.6882], [0.9724, 15.5591, 7.6882], [-3.1927, 4.8964, 8.8763], [-7.2982, 8.7197, 6.5698], [-5.4926, 10.8423, 7.0059], [-5.0461, 13.6566, 7.0592], [-2.7863, 11.7343, 7.0592], [0.7134, 6.0841, 7.4352], [-2.6467, 8.9424, 7.4352], [-2.7863, 14.0237, 8.9461], [-7.1587, 8.8837, 9.3822], [-6.7121, 11.6981, 9.4355], [-4.4524, 9.7758, 9.4355], [0.0597, 8.7197, 6.5698], [1.8653, 10.8423, 7.0059], [2.3118, 13.6566, 7.0592], [-3.9661, 18.9969, 7.0592], [-0.4664, 13.3467, 7.4352], [-3.8265, 16.205, 7.4352], [4.5716, 14.0237, 8.9461], [0.1992, 8.8837, 9.3822], [0.6458, 11.6981, 9.4355], [2.9055, 9.7758, 9.4355], [-1.1202, 15.9823, 6.5698], [0.6854, 18.1049, 7.0059], [-3.8662, 6.394, 7.0592], [-1.6064, 4.4717, 7.0592], [-6.6444, 6.0841, 7.4352], [-1.4668, 1.6798, 7.4352], [-1.6064, 6.7611, 8.9461], [-0.9807, 16.1463, 9.3822], [-0.5341, 18.9607, 9.4355], [1.7256, 17.0384, 9.4355], [-2.3245, 8.8269, 9.9849], [0.5079, 6.3462, 10.0064], [-6.0874, 10.1089, 11.2628], [-5.1165, 14.0471, 12.4001], [-2.4073, 11.6312, 12.5921], [-7.5733, 8.3714, 13.924], [-3.6709, 10.0695, 14.4485], [-3.518, 16.0758, 9.9392], [-0.6537, 13.6209, 9.9828], [1.2146, 10.0981, 11.2534], [2.2286, 14.0667, 12.4773], [-3.6038, 18.9104, 12.5275], [-0.1646, 8.3329, 14.2487], [0.5833, 12.2777, 14.5622], [-4.83, 17.3031, 14.3818], [-1.1561, 1.5296, 9.9524], [-6.831, 6.3634, 9.9735], [0.0445, 17.3893, 11.2416], [-4.0212, 6.7909, 12.5365], [-1.2223, 4.3377, 12.3626], [-1.3356, 15.5773, 13.899], [-5.6241, 5.0506, 14.5333], [-2.4756, 2.8382, 14.391], [-6.8734, 12.4049, 14.6005], [-2.128, 11.396, 9.8579], [-5.4805, 14.239, 9.9058], [-4.498, 11.9558, 11.3566], [-2.6, 13.9627, 11.7411], [0.1268, 2.3421, 11.8201], [-6.227, 7.7463, 11.8499], [-3.8558, 9.2604, 12.1069], [1.2777, 4.9158, 12.0814], [-5.9746, 10.2199, 13.7581], [-4.341, 12.4498, 14.1754], [-2.5407, 7.9885, 14.2439], [-0.5096, 5.9703, 13.8705], [-5.3044, 7.4284, 14.4539], [-0.1288, 3.2921, 14.4263], [-3.3241, 18.6877, 9.9027], [1.9051, 14.2395, 9.8883], [2.8012, 11.9543, 11.3827], [4.619, 14.0565, 11.7459], [-1.0746, 9.6626, 11.8964], [1.0342, 7.7268, 11.8782], [-5.0654, 16.5023, 12.0556], [0.0088, 12.2138, 12.1089], [1.3782, 10.1608, 13.7267], [3.0316, 12.4162, 14.1921], [-3.6477, 15.2428, 14.0698], [-1.5793, 13.2416, 14.256], [2.2368, 7.459, 14.3609], [-1.2901, 10.493, 14.5579], [-0.9717, 4.1404, 9.8563], [-4.3136, 6.9817, 9.8771], [-3.3791, 4.7143, 11.3856], [-1.7787, 6.9887, 11.6601], [-2.2742, 16.8423, 11.829], [0.0006, 15.0372, 11.8282], [2.3486, 16.5486, 12.0586], [-1.1998, 19.444, 12.0852], [0.2191, 17.4415, 13.6993], [-3.2298, 5.1769, 14.2454], [3.6223, 15.2609, 14.1594], [-2.7704, 20.5472, 14.183], [0.9074, 14.6218, 14.4149], [-2.4665, 17.7809, 14.4338], [-8.1882, 14.1714, 16.127]]}}}, "across [11-2]": {"note": "In r²SCAN the lowest routes run no nearer than 40° to this direction, and count by their component. To go straight that way takes a higher hop.", "the hops in one period of r²SCAN's route, each in some orientation and sense": [9, 4, 6, 8], "limiting hop": {"r²SCAN": 9, "PBEsol": 9, "RPBE": 10}, "energies and rates": "the same as along [11-2]", "log10 of the defect's own diffusion coefficient at 300 °C, in cm²/s": {"r²SCAN": -7.8, "PBEsol": -7.2, "RPBE": -7.1}, "log10 of δD, in cm³/s": {"100 °C": {"r²SCAN": -30.1, "PBEsol": -30.6, "RPBE": -26.0, "spread": 4.6}, "300 °C": {"r²SCAN": -22.6, "PBEsol": -23.1, "RPBE": -20.0, "spread": 3.1}, "400 °C": {"r²SCAN": -20.5, "PBEsol": -20.9, "RPBE": -18.3, "spread": 2.6}}}}, "for reference, copper's adatom on (111), calculated alike": {"migration barrier, eV": {"r²SCAN": 0.05, "PBEsol": 0.05, "RPBE": 0.05}, "activation energy, with its formation, eV": {"r²SCAN": 0.94, "PBEsol": 0.99, "RPBE": 0.75}}, "doubts": ["Some of these results are doubtful; see the notes after them."], "notes_on_the_results": {"doubts": ["The crystal distorts easily: one vacancy or antisite can shift half of the bulk cell's atoms by about 0.08 Å or more, so its defects' energies and entropies may depend on the cell more than most crystals' do.", "The perfect crystal is close to unstable: its cell's softest vibration, of 0.4 THz, goes to 0.8i THz when its lengths grow by 1%. So its harmonic entropies and prefactors, and the numbers of defects and rates that rest on them, may be off tenfold or more."]}, "run_times": ["r²SCAN relaxation of the crystal, and its stresses in each functional, in the DFT code (9 atoms): 95 s on 16 vCPUs (AMD EPYC).", "r²SCAN relaxation of the clean face in the DFT code (36 atoms): 16 s on 16 vCPUs (AMD EPYC).", "r²SCAN relaxation, 18 runs (108 to 109 atoms): 10 to 15 s each on one H100.", "r²SCAN single point, with a search for lower electronic states, in the DFT code, 16 runs (108 to 109 atoms): 21 to 35 s each on one H100.", "PBEsol single point, with a search for lower electronic states, in the DFT code, 14 runs (108 to 109 atoms): 12 to 23 s each on one H100.", "RPBE single point, with a search for lower electronic states, in the DFT code, 15 runs (108 to 109 atoms): 13 to 25 s each on one H100.", "r²SCAN vibrations in the DFT code (108 atoms): 266 s on one H100.", "search for forms and paths on a learned potential (109 atoms): 2,513 s on 16 vCPUs (Intel Xeon).", "r²SCAN single points on proposed structures in the DFT code, 7 runs (109 atoms): 11 to 24 s each on one H100.", "r²SCAN climbing-image elastic band in the DFT code, 16 runs (109 atoms): 33 to 96 s each on one H100.", "r²SCAN relaxation, 4 runs (109 atoms): 79 to 269 s each on 16 vCPUs (AMD EPYC, Intel Xeon).", "r²SCAN climbing-image elastic band in the DFT code, 5 runs (109 atoms): 551 to 2,651 s each on 16 vCPUs (AMD EPYC, Intel Xeon).", "r²SCAN vibrations, for some of the atoms, in the DFT code, 16 runs (109 atoms): 161 to 178 s each on one H100.", "PBEsol single point, with a search for lower electronic states, in the DFT code, 7 runs (109 atoms): 102 to 411 s each on 16 vCPUs (AMD EPYC, Intel Xeon).", "RPBE single point, with a search for lower electronic states, in the DFT code, 6 runs (109 atoms): 97 to 159 s each on 16 vCPUs (AMD EPYC, Intel Xeon).", "r²SCAN single point, with a search for lower electronic states, in the DFT code, 5 runs (109 atoms): 295 to 611 s each on 16 vCPUs (AMD EPYC, Intel Xeon).", "r²SCAN vibrations, for some of the atoms, in the DFT code, 4 runs (109 atoms): 6,859 to 9,345 s each on 16 vCPUs (Intel Xeon, Intel Xeon 6975P-C)."]}